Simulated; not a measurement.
{"formula": "Rb2UO4", "space_group": "I4/mmm", "property": "electronic permittivity and Born charges", "method": {"name": "HSE06 perturbation theory, with the ions held, on the structure from r²SCAN", "program": "dft", "known_error": "In our tests of HSE06 on 19 crystals without moments, the electronic permittivity was typically 2% from the measured one, and at worst 35% too low, but no tested crystal had Pa or a heavier actinide."}, "notes": ["The indices and the reflectance, at normal incidence, hold well below the gap and above the vibrations, and the polarisability is by Clausius and Mossotti's relation. A single permittivity is a mean over directions, and the single index and the reflectance follow from the mean electronic permittivity. The principal indices are listed lowest first, and the birefringence is their spread.", "Tensors have x along a and y in the plane of a and b, and a Born tensor is that of the atom at its site's listed position, with a row for each direction of the field. An element's sites are numbered in the structure's order.", "The structure's stability wasn't tested in HSE06.", "The values leave out spin–orbit coupling.", "The remaining notes are on the crystal's structure and ground state.", "Where empty 5f levels set the gap, that in r²SCAN can be far narrower than a hybrid functional's, and we haven't tested it against measurement.", "With spin–orbit coupling a gap in r²SCAN is usually too narrow, so it needn't be nearer the real one than the gap without."], "caution": "The crystal's structure or ground state is in some doubt; see the notes after the results.", "values": {"electronic_permittivity": 3.33, "refractive_index": 1.82, "principal_refractive_indices": [1.717, 1.875, 1.875], "birefringence": 0.158, "reflectance_below_the_gap": 0.085, "electronic_polarisability_Å3_per_formula_unit": 13.8, "electronic_permittivity_tensor": [[3.52, 0, 0], [0, 3.52, 0], [0, 0, 2.95]], "born_charges_e": [{"site": "Rb", "mean": 1.24, "tensor": [[1.19, 0, 0], [0, 1.19, 0], [0, 0, 1.36]]}, {"site": "U", "mean": 6.29, "tensor": [[6.96, 0, 0], [0, 6.96, 0], [0, 0, 4.94]]}, {"site": "O1", "mean": -2.64, "tensor": [[-1.2, 0, 0], [0, -5.93, 0], [0, 0, -0.77]]}, {"site": "O2", "mean": -1.75, "tensor": [[-1.1, 0, 0], [0, -1.1, 0], [0, 0, -3.06]]}]}, "structure": {"cell": {"a": 4.363, "c": 13.939}, "sites": [["Rb", "4e", 0, 0, 0.3468], ["U", "2a", 0, 0, 0], ["O", "4c", 0, 0.5, 0], ["O", "4e", 0, 0, 0.1384]], "relaxed_in": "r²SCAN", "starting_structure": "a calculated one from the Materials Project"}, "ground_state": {"method": "r²SCAN", "program": "dft", "energy_above_hull_meV_per_atom": 0, "magnetic_order": "none"}, "notes_on_the_results": {"notes": ["The remaining notes are on the crystal's structure and ground state.", "Learned potentials relaxed some other structures of this formula and put them higher, and DFT didn't calculate them, so one may still be lower."]}, "run_times": {"this_property": ["HSE06 single point (7 atoms, 32 k-points): 16 s on 16 vCPUs (AMD EPYC).", "HSE06 DFPT permittivity and Born charges with their ground state (7 atoms, 32 k-points, 64-point k-mesh for the field's response in a reduced basis, 1,280-point k-mesh for the sum of the electric susceptibility, 3×3×3 k-mesh for the exact exchange in that response): 21 min on 32 vCPUs (AMD EPYC).", "Together these used 11 vCPU-hours."]}}